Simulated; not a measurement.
{"formula": "Pb2TbUS6", "space_group": "R3", "property": "magnetic ground state among collinear orders", "method": {"name": "r²SCAN+rVV10", "program": "our DFT code", "known_error": "On compounds of Ce, Yb and the actinides in our tests, it told rightly whether a magnet has a net moment or is an antiferromagnet in 29 of 41, and gave moments to 30 of 43 that have no magnetic order. Its competing phases and elements may have used any of our builds. Put on one zero, their energies agreed within 0.13 meV per atom in nine of ten, but about one magnetic run in fifty ended in another state."}, "notes": ["The moments are spins alone, and a site's is that within a sphere whose radius is about 0.4 of its atom's shortest bond.", "A label such as S1 counts that element's sites, in the structure's order.", "The values with spin–orbit coupling rest on a further run, with no atom moved and the spins started along c. All the others leave it out. That run, and the one without it on the same k-points, are VASP's in r²SCAN, since our DFT code can't add it with our PAW files that hold 4f electrons in the core. VASP's hold them there too. A small change in an actinide's spin doesn't show that the coupling matters little.", "Tb is calculated as trivalent, with its 4f electrons held in the core, so their moment and levels are left out. Its PAW file is pslibrary's, regenerated with an added f projector that was set by agreement with VASP.", "A partly filled 5f shell has several states in r²SCAN, and a calculation can end in one that is up to 0.1 eV per atom above the lowest, with another gap and another ranking of the magnetic orders.", "The moments on uranium are the spins alone, without the orbital moment, which opposes the spin and is usually as large or larger. The real moments on uranium, and their order, may be quite different, or they may vanish.", "r²SCAN puts the filled 5f levels of uranium too high and the empty ones too low, so the real gap may be much wider than r²SCAN's.", "With spin–orbit coupling a gap in r²SCAN+rVV10 is usually too narrow, so it needn't be nearer the real one than the gap without.", "The ground state's values with spin–orbit coupling are our DFT code's without it, plus the changes that VASP finds in r²SCAN, since our DFT code can't add it with our PAW files that hold 4f electrons in the core."], "caution": "Some of these results are doubtful; see the notes after them.", "values": {"magnetic_order_without_4f_moments": "antiferromagnetic", "kind_of_order_is_decided_in_this_method": true, "net_moment_without_4f_moments_μB_per_formula_unit": 0.0, "site_moments_without_4f_moments_μB": {"U": [1.19, -1.19], "S1": [0.04, -0.04], "S2": [0.04, -0.04]}, "with_spin_orbit": {"sizes_of_spin_moments_without_4f_moments_μB": {"U": 1.13}}, "without_it_on_the_same_k_points": {"sizes_of_spin_moments_without_4f_moments_μB": {"U": 1.19}}, "list_of_orders": [{"order": "the ground state's order (spins opposed in none of the U–U pairs at 7.16 Å and all at 7.29 Å)", "energy_meV_per_magnetic_atom": -0.9}, {"order": "spins opposed in 2/3 of the U–U pairs at 7.16 Å and 1/3 at 7.29 Å", "energy_meV_per_magnetic_atom": -0.9}, {"order": "spins opposed in 2/3 of the U–U pairs at 7.16 Å and 2/3 at 7.29 Å", "energy_meV_per_magnetic_atom": -0.2}, {"order": "parallel spins", "energy_meV_per_magnetic_atom": 0}]}, "structure": {"cell": {"a": 7.16, "c": 18.008}, "sites": [["Pb", "3a", 0, 0, 0], ["Pb", "3a", 0, 0, 0.4965], ["Tb", "3a", 0, 0, 0.209], ["U", "3a", 0, 0, 0.7057], ["S", "9b", 0.0656, 0.3389, 0.7808], ["S", "9b", 0.0685, 0.7106, 0.2825]], "relaxed_in": "r²SCAN+rVV10", "starting_structure": "a calculated one from the Alexandria database"}, "ground_state": {"method": "r²SCAN+rVV10", "program": "our DFT code", "energy_above_hull_meV_per_atom": 50}, "notes_on_the_results": {"notes": ["By their coarse meshes of k-points, the list's energies can be several meV off.", "Spins are parallel out to 7.16 Å, and opposed in all of the U–U pairs at 7.29 Å and in all at 10.22 Å. The spins form alternating (001) layers, 6.0 Å apart. With its spins parallel, the net moment is 1.00 μB per formula unit, which counts the spin outside the spheres too. The spins lie 7.2 Å or more apart and hardly couple, so they would be paramagnetic at all but the lowest temperatures.", "This is the lowest state found from five collinear starts. The list's distances and energies, per U, are from rougher runs with fewer k-points, on the structure relaxed from parallel spins. With the full k-points, and relaxed only where that promised a gain, this state lies 0.9 meV per U below parallel spins. Relaxing this order promised next to no gain, so its structure is the one to which the parallel start relaxed. The list leaves out the state without moments, which lies at +655.", "The ground state's band edges weren't searched for again with spin–orbit coupling, so its gap with that may be too wide."]}}